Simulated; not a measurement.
{"formula": "MnPd8Ga2", "space_group": "C2/m", "property": "orbital make-up of the electronic states", "method": {"name": "r²SCAN, with Löwdin's projections of the states", "program": "our DFT code", "known_error": "In our tests on 61 crystals, our DFT code and VASP agreed within 0.05 eV on a centre and 1 point on a share nine times in ten, but another choice of orbitals often changes a share by 10 to 60% of itself, and typically moves a centre by 0.1 eV, or by 0.3 for an early metal's d and 0.7 for a metal's p."}, "notes": ["Our DFT code projects the states on free atoms' orbitals, made orthogonal by Löwdin's method, and our own script averages over energy, so counts and shares are approximate.", "A shell's centre is the mean energy of the middle 80% of its filled states, over all its element's atoms, and its marks are the means around their 10% and 90% points. Its count includes its share of the bonds, so a formally empty shell has one too.", "Energies are from the Fermi level, and states are counted down to −12 eV, or −17 for Ga 4s and Ga 4p. A shell may have gaps between its marks, so its centre is a mean and needn't be a level. Weight in a distant band can pull a mark far out, and the centre too.", "Densities of states are of both spins, and are converged to about 5%, except beside narrow peaks and in dips. Those at the Fermi level are averaged over about 0.1 eV, so beside a steep edge they take in its tail.", "The rest of the states lies in shells that aren't named, such as most elements' outer s, or in no orbital, as between the atoms. Most metals' empty p shells aren't projected on, so their neighbours' counts and shares take in part of that weight.", "The remaining notes are on the crystal's structure and ground state.", "r²SCAN can give a metal moments that are too large, or that the real one lacks, and can choose the wrong order."], "values": {"filled_shells": {"Mn 3d": {"electrons_per_atom": 5.4, "centre_eV": -3.12, "lower_mark_eV": -4.7, "upper_mark_eV": -1.3}, "Pd 4d": {"electrons_per_atom": 9.4, "centre_eV": -2.78, "lower_mark_eV": -4.7, "upper_mark_eV": -0.9}, "Ga 4s": {"electrons_per_atom": 1.1, "centre_eV": -7.18, "lower_mark_eV": -9.0, "upper_mark_eV": -2.1}, "Ga 4p": {"electrons_per_atom": 2.0, "centre_eV": -3.95, "lower_mark_eV": -6.3, "upper_mark_eV": -1.0}}, "states_at_the_fermi_level_per_eV_per_atom": 0.39, "mean_states_per_eV_per_atom_in_ranges_from_the_fermi_level": {"−1.5 to 0 eV": 1.13, "−0.3 to 0 eV": 0.5, "0 to 0.3 eV": 0.34, "0 to 1.5 eV": 0.34}, "shares_at_the_fermi_level_percent": {"Pd 4d": 56, "Ga 4p": 14, "Mn 3d": 4, "Ga 4s": 4, "the rest": 22}, "states_at_the_fermi_level_per_eV_per_atom_of_its_element": {"Mn 3d": 0.17, "Pd 4d": 0.3, "Ga 4s": 0.085, "Ga 4p": 0.31}}, "structure": {"cell": {"a": 13.572, "b": 4.075, "c": 6.276, "beta": 110.3}, "sites": [["Mn", "2a", 0, 0, 0], ["Pd", "4i", 0.104, 0, 0.4667], ["Pd", "4i", 0.177, 0, 0.9304], ["Pd", "4i", 0.3467, 0, 0.7819], ["Pd", "4i", 0.4598, 0, 0.2682], ["Ga", "4i", 0.284, 0, 0.3409]], "relaxed_in": "r²SCAN", "starting_structure": "a calculated one from the Alexandria database"}, "ground_state": {"method": "r²SCAN", "program": "our DFT code", "energy_above_hull_meV_per_atom": 34, "magnetic_order": "antiferromagnetic"}, "notes_on_the_results": {"notes": ["Within 1.5 eV of the Fermi level the density of states, per eV and atom and averaged over about 0.1 eV, is highest (2.01) at the lower end of that range. Within 1.5 eV of the Fermi level it is lowest (0.32) at +1.25 eV."]}, "run_times": {"this_property": ["Our DFT code, r²SCAN single point with density of states (22 atoms, 9×9×9 k-mesh, 17×17×17 k-mesh for the density of states, spin-polarised): 20 min on 16 vCPUs (Intel Xeon)."]}}